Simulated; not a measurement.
{"material": "Nb₃Au₂ on ZnO(10-10)", "family": "contacts to zinc oxide and gallium oxide", "design": {"semiconductor": "ZnO", "face": "(10-10)", "contact": "Nb3Au2"}, "name": "Nb₃Au₂ on ZnO(10-10)", "semiconductor": "ZnO", "semiconductor_face": "(10-10)", "contact": "Nb3Au2", "contact_structure": "relaxed from COD 1510447", "contact_space_group": "I4/mmm", "spin": "none, so any magnetic order is left out", "terminating_element": null, "segregated_element": null, "method": "Periodic cells of alternating semiconductor and contact, each with two interfaces and its own orientation of the contact, which takes the strain. The learned potential PET-MAD chose each cell's endings and arrangement. Our DFT code then relaxed all but the semiconductor's middle in r²SCAN (PAW, 480 eV). A barrier joins r²SCAN's Fermi level to the bulk's HSE06 band edges through the electrostatic potential in that middle, with spin–orbit coupling in the valence edge. It and the interface energy are means of the cell's two interfaces. The interface energy is against the bulk semiconductor and the strained contact, whose strain energy is the learned potential's, at the chemical potentials given, which are in the middle of any range that is left free, and against the pure element for any added atoms. That with no reservoir has each cell at the potentials that favour it least, of those that the two crystals allow. A relaxation has settled once its forces are under 0.12 eV/Å and the next step promises under 0.03 eV, or once they are under 0.35 eV/Å and two steps have gained under 0.03 eV.", "check_against_measurements": {"summary": "This method failed its comparison with measurements on such contacts. Against published electron barriers of 28 contacts on ZnO and β-Ga₂O₃, it was 0.57 eV off (root mean square), and 0.28 eV too low on average. The difference between two contacts was 0.75 eV off, which is worse than the 0.25 eV of predicting none, as it makes barriers vary with the metal far more than measured ones do. Compounds and interface energies are unchecked. That comparison came before the search was made to favour stoichiometric faces, and a rerun of most of its cases was still worse than predicting none. The calculated gaps of ZnO and β-Ga₂O₃ are only 2.50 and 4.19 eV, against a measured 3.35 (as quoted in Allen's thesis, University of Canterbury, 2008) and 4.88 (as quoted by Mock et al., Physical Review B 96, 245205, 2017), so hole barriers are probably too low. So these values are this method's, and aren't known to be a real contact's.", "properties": {}}, "notes": ["with one cell, the barrier is that of the arrangement found, and another search could give a different one", "every interface is clean and at 0 K; the search lets the outer 3 to 4 Å of each crystal mix, which for a reactive metal can take up most or all of the contact, as that may be only 11 Å thick", "the search is short and can miss the lowest arrangement, and the barriers have no image lowering or band bending", "the k-mesh is shifted to leave out the zone's centre, so states at a band's very edge aren't sampled; a negative barrier means that the Fermi level lies in the band, and its size is rough", "VASP supplied the band edges' small steps from the k-mesh to the true extrema, and the spin–orbit shift", "in choosing the cells, any more or less O than a stoichiometric face has was priced at whichever end of the semiconductor's range of chemical potentials favours it least"], "caution": "Some of these results are doubtful; see the notes after them.", "electron_barrier_eV": -0.06, "hole_barrier_eV": 2.56, "hse06_band_gap_eV": 2.5, "interface_energy_J_per_m2": 0.7, "interface_energy_with_no_reservoir_J_per_m2": 1.43, "values_are": "means over the cells", "cells_without_a_result": 0, "barrier_standard_error_eV": 0.27, "barrier_standard_error_is": "from the 0.27 eV by which such a contact's cells usually scatter", "chemical_potentials_against_the_elements_eV": {"Zn": -1.64, "O": -1.64, "Nb": -0.16, "Au": -0.24}, "cells": [{"contact_face": "(001)", "contact_strains_percent": [2.4, -4.8], "area_angstrom2": 67.7, "formula": "Au24Nb54O66Zn64", "electron_barrier_eV": -0.06, "hole_barrier_eV": 2.56, "interface_energy_J_per_m2": 0.7, "rough_electron_barriers_at_the_semiconductors_upper_and_lower_faces_from_the_field_in_its_middle_eV": [-0.16, 0.05], "k_mesh": [4, 4, 1], "largest_force_eV_per_angstrom": 0.104, "relaxation_settled": true, "thickest_mixed_layer_angstrom": 0.3, "contact_atoms": 78, "contact_atoms_over_3.6_angstrom_from_the_semiconductors": 54, "structure_from_the_learned_potential": {"lattice_angstrom": [[6.478, 0.0, 0.0], [0.0, 10.451, 0.0], [1.946, -2.31, 43.139]], "species": ["Nb", "Nb", "Nb", "Nb", "Nb", "Nb", "Nb", "Nb", "Nb", "Nb", "Nb", "Nb", "Nb", "O", "Nb", "Nb", "Nb", "Nb", "Nb", "O", "Zn", "Zn", "O", "O", "Zn", "O", "O", "Zn", "Zn", "Zn", "O", "O", "O", "Zn", "O", "Zn", "O", "O", "Zn", "Zn", "Zn", "O", "O", "Zn", "Zn", "O", "Zn", "O", "O", "Zn", "O", "Zn", "O", "O", "O", "O", "Zn", "Zn", "Zn", "Zn", "Zn", "O", "Zn", "O", "Zn", "O", "Zn", "O", "Zn", "O", "Zn", "O", "Zn", "O", "Zn", "O", "Zn", "O", "Zn", "O", "Zn", "O", "Zn", "O", "Zn", "O", "Zn", "O", "Zn", "O", "Zn", "O", "Zn", "O", "Zn", "O", "Zn", "O", "Zn", "O", "Zn", "O", "Zn", "O", "Zn", "O", "Zn", "O", "Zn", "O", "Zn", "O", "Zn", "O", "Zn", "O", "Zn", "O", "Zn", "O", "Zn", "O", "Zn", "O", "O", "O", "Zn", "Zn", "Zn", "Zn", "O", "O", "Zn", "Zn", "O", "O", "O", "O", "Zn", "Zn", "O", "O", "Zn", "Zn", "O", "O", "Zn", "Zn", "Nb", "Nb", "Nb", "Nb", "Nb", "Nb", "Nb", "Nb", "Nb", "Nb", "Nb", "Nb", "Nb", "Nb", "Nb", "Nb", "Nb", "Nb", "Au", "Au", "Au", "Au", "Au", "Au", "Au", "Au", "Au", "Au", "Au", "Au", "Nb", "Nb", "Nb", "Nb", "Nb", "Nb", "Nb", "Nb", "Nb", "Nb", "Nb", "Nb", "Nb", "Nb", "Nb", "Nb", "Nb", "Nb", "Au", "Au", "Au", "Au", "Au", "Au", "Au", "Au", "Au", "Au", "Au", "Au"], "cartesian_positions_angstrom": [[3.171, 3.45, -16.916], [6.394, 3.461, -16.909], [6.442, 7.026, -16.828], [3.24, 7.039, -16.79], [3.174, 10.437, -16.735], [6.411, 10.436, -16.729], [4.857, 5.215, -15.387], [1.571, 5.229, -15.376], [1.48, 1.768, -15.254], [4.788, 1.793, -15.228], [1.624, 8.729, -15.112], [4.828, 8.684, -15.078], [3.081, 3.482, -13.953], [3.172, 8.704, -13.594], [6.365, 3.798, -13.598], [3.229, 6.631, -13.573], [6.421, 0.044, -13.483], [3.155, 0.314, -13.472], [0.201, 6.732, -13.457], [4.214, 4.911, -13.224], [4.712, 2.164, -12.165], [1.618, 2.267, -12.136], [6.435, 5.143, -12.132], [1.943, 6.668, -12.084], [5.125, 8.348, -12.055], [4.796, 0.093, -12.013], [1.579, 0.19, -11.968], [1.229, 8.568, -11.86], [1.585, 5.218, -10.559], [5.001, 5.094, -10.444], [4.855, 3.097, -10.43], [1.593, 3.171, -10.376], [4.822, 8.399, -10.147], [4.831, 10.371, -10.0], [1.589, 8.53, -9.98], [1.622, 0.034, -9.911], [3.307, 5.699, -9.572], [0.045, 5.781, -9.391], [3.226, 2.669, -9.368], [6.462, 2.628, -9.35], [3.207, 7.667, -9.309], [6.43, 0.654, -9.219], [3.261, 0.689, -9.209], [6.44, 7.73, -9.205], [3.254, 5.22, -7.574], [3.239, 3.248, -7.514], [0.019, 5.2, -7.484], [6.472, 3.225, -7.5], [3.242, 8.414, -7.47], [3.242, 10.393, -7.354], [6.457, 8.449, -7.397], [6.463, 10.423, -7.339], [4.856, 5.819, -6.587], [1.653, 5.829, -6.59], [1.622, 0.632, -6.509], [4.844, 0.637, -6.49], [1.626, 2.616, -6.546], [4.847, 2.618, -6.54], [1.623, 7.808, -6.511], [4.837, 7.793, -6.493], [4.858, -0.003, -4.625], [4.855, 8.471, -4.663], [4.856, 5.229, -4.675], [4.858, 3.251, -4.685], [1.62, -0.0, -4.634], [1.621, 8.471, -4.671], [1.624, 5.232, -4.678], [1.619, 3.251, -4.69], [3.239, 7.846, -3.74], [3.239, 5.866, -3.74], [3.239, 2.62, -3.74], [3.239, 0.64, -3.74], [6.478, 7.846, -3.74], [6.478, 5.866, -3.74], [6.478, 2.62, -3.74], [6.478, 0.64, -3.74], [6.478, 0.008, -1.87], [6.478, 8.479, -1.87], [6.478, 5.233, -1.87], [6.478, 3.253, -1.87], [3.239, 0.008, -1.87], [3.239, 8.479, -1.87], [3.239, 5.233, -1.87], [3.239, 3.253, -1.87], [4.858, 7.846, -0.935], [4.858, 5.866, -0.935], [4.858, 2.62, -0.935], [4.858, 0.64, -0.935], [1.619, 7.846, -0.935], [1.619, 5.866, -0.935], [1.619, 2.62, -0.935], [1.619, 0.64, -0.935], [1.619, 0.008, 0.935], [1.619, 8.479, 0.935], [1.619, 5.233, 0.935], [1.619, 3.253, 0.935], [4.858, 0.008, 0.935], [4.858, 8.479, 0.935], [4.858, 5.233, 0.935], [4.858, 3.253, 0.935], [6.478, 7.846, 1.87], [6.478, 5.866, 1.87], [6.478, 2.62, 1.87], [6.478, 0.64, 1.87], [3.239, 7.846, 1.87], [3.239, 5.866, 1.87], [3.239, 2.62, 1.87], [3.239, 0.64, 1.87], [3.239, 0.008, 3.74], [3.239, 8.479, 3.74], [3.239, 5.233, 3.74], [3.239, 3.253, 3.74], [6.478, 0.008, 3.74], [6.478, 8.479, 3.74], [6.478, 5.233, 3.74], [6.478, 3.253, 3.74], [1.62, 7.806, 4.582], [1.622, 5.834, 4.704], [1.614, 2.637, 4.684], [1.623, 0.655, 4.685], [4.859, 7.806, 4.582], [4.86, 5.834, 4.704], [4.853, 2.637, 4.684], [4.862, 0.655, 4.685], [1.652, 8.527, 6.426], [4.891, 8.527, 6.426], [4.87, 5.151, 6.56], [1.632, 5.151, 6.56], [4.895, 0.052, 6.536], [1.656, 0.052, 6.536], [1.525, 3.182, 6.613], [4.764, 3.182, 6.613], [3.264, 7.831, 7.179], [0.025, 7.831, 7.179], [0.016, 5.868, 7.437], [3.254, 5.868, 7.437], [0.04, 0.576, 7.561], [3.279, 0.576, 7.561], [6.39, 2.58, 7.615], [3.152, 2.58, 7.615], [0.208, 8.187, 9.154], [3.447, 8.187, 9.154], [0.213, 10.208, 9.364], [3.452, 10.208, 9.364], [5.2, 2.862, 9.365], [1.961, 2.862, 9.365], [3.46, 6.066, 9.394], [0.222, 6.066, 9.394], [1.833, 8.164, 10.651], [5.072, 8.163, 10.651], [1.881, 4.348, 10.708], [5.12, 4.349, 10.708], [5.114, 1.422, 10.758], [1.875, 1.421, 10.758], [3.492, 6.36, 12.27], [0.253, 6.36, 12.27], [0.25, 9.926, 12.294], [3.489, 9.926, 12.294], [3.516, 2.916, 12.485], [0.277, 2.916, 12.485], [1.883, 8.143, 13.813], [5.122, 8.143, 13.813], [5.132, 4.72, 13.939], [1.893, 4.721, 13.938], [1.892, 1.126, 13.962], [5.13, 1.126, 13.962], [3.51, 6.459, 15.426], [3.512, 2.927, 15.465], [3.509, 9.825, 15.433], [0.271, 6.459, 15.426], [0.273, 2.927, 15.465], [0.27, 9.825, 15.433], [5.13, 4.683, 17.012], [5.13, 1.156, 17.011], [5.129, 8.142, 17.047], [1.891, 4.683, 17.012], [1.891, 1.156, 17.011], [1.89, 8.142, 17.047], [3.51, 6.399, 18.56], [3.51, 2.919, 18.548], [3.511, 9.893, 18.563], [0.272, 6.399, 18.56], [0.271, 2.919, 18.548], [0.272, 9.893, 18.563], [1.892, 8.15, 20.117], [1.892, 4.662, 20.114], [1.892, 1.186, 20.12], [5.132, 8.15, 20.118], [5.131, 4.662, 20.115], [5.132, 1.185, 20.12], [3.513, 6.404, 21.669], [3.512, 2.925, 21.686], [3.511, 9.894, 21.68], [0.272, 6.404, 21.672], [0.274, 2.926, 21.69], [0.276, 9.893, 21.684], [1.894, 8.129, 23.189], [1.901, 4.692, 23.214], [1.894, 1.171, 23.229], [5.129, 8.132, 23.194], [5.13, 4.696, 23.214], [5.128, 1.166, 23.221], [3.517, 6.435, 24.824], [3.526, 2.958, 24.775], [3.499, 9.819, 24.782], [0.282, 6.442, 24.811], [0.27, 2.956, 24.751], [0.268, 9.818, 24.789]]}, "structure_relaxed_in_r2scan": {"lattice_angstrom": [[6.478, 0.0, 0.0], [0.0, 10.451, 0.0], [2.021, -2.419, 43.069]], "species": ["Nb", "Nb", "Nb", "Nb", "Nb", "Nb", "Nb", "Nb", "Nb", "Nb", "Nb", "Nb", "Nb", "O", "Nb", "Nb", "Nb", "Nb", "Nb", "O", "Zn", "Zn", "O", "O", "Zn", "O", "O", "Zn", "Zn", "Zn", "O", "O", "O", "Zn", "O", "Zn", "O", "O", "Zn", "Zn", "Zn", "O", "O", "Zn", "Zn", "O", "Zn", "O", "O", "Zn", "O", "Zn", "O", "O", "O", "O", "Zn", "Zn", "Zn", "Zn", "Zn", "O", "Zn", "O", "Zn", "O", "Zn", "O", "Zn", "O", "Zn", "O", "Zn", "O", "Zn", "O", "Zn", "O", "Zn", "O", "Zn", "O", "Zn", "O", "Zn", "O", "Zn", "O", "Zn", "O", "Zn", "O", "Zn", "O", "Zn", "O", "Zn", "O", "Zn", "O", "Zn", "O", "Zn", "O", "Zn", "O", "Zn", "O", "Zn", "O", "Zn", "O", "Zn", "O", "Zn", "O", "Zn", "O", "Zn", "O", "Zn", "O", "Zn", "O", "O", "O", "Zn", "Zn", "Zn", "Zn", "O", "O", "Zn", "Zn", "O", "O", "O", "O", "Zn", "Zn", "O", "O", "Zn", "Zn", "O", "O", "Zn", "Zn", "Nb", "Nb", "Nb", "Nb", "Nb", "Nb", "Nb", "Nb", "Nb", "Nb", "Nb", "Nb", "Nb", "Nb", "Nb", "Nb", "Nb", "Nb", "Au", "Au", "Au", "Au", "Au", "Au", "Au", "Au", "Au", "Au", "Au", "Au", "Nb", "Nb", "Nb", "Nb", "Nb", "Nb", "Nb", "Nb", "Nb", "Nb", "Nb", "Nb", "Nb", "Nb", "Nb", "Nb", "Nb", "Nb", "Au", "Au", "Au", "Au", "Au", "Au", "Au", "Au", "Au", "Au", "Au", "Au"], "cartesian_positions_angstrom": [[3.092, 3.571, -16.912], [6.342, 3.579, -16.913], [6.379, 7.073, -16.824], [3.127, 7.114, -16.821], [3.08, 10.617, -16.723], [6.341, 10.582, -16.686], [4.768, 5.335, -15.53], [1.493, 5.358, -15.348], [1.459, 1.906, -15.219], [4.738, 1.887, -15.254], [1.535, 8.831, -15.111], [4.766, 8.778, -15.076], [3.183, 3.644, -13.962], [3.0, 8.798, -13.526], [6.25, 3.741, -13.759], [3.236, 6.75, -13.616], [6.372, 0.22, -13.499], [3.158, 0.383, -13.503], [0.068, 6.458, -13.198], [4.542, 5.202, -13.362], [4.59, 2.238, -12.08], [1.635, 2.334, -12.177], [6.561, 4.861, -11.975], [1.884, 6.673, -12.126], [5.12, 8.439, -12.108], [4.766, 0.151, -12.0], [1.557, 0.253, -11.995], [1.204, 8.613, -12.01], [1.616, 5.158, -10.551], [5.062, 5.057, -10.397], [4.868, 3.093, -10.319], [1.636, 3.123, -10.341], [4.849, 8.426, -10.168], [4.846, 10.391, -10.015], [1.596, 8.542, -10.08], [1.637, 0.043, -9.999], [3.333, 5.7, -9.57], [0.092, 5.794, -9.356], [3.235, 2.643, -9.327], [6.507, 2.611, -9.341], [3.209, 7.684, -9.394], [6.456, 0.641, -9.214], [3.26, 0.665, -9.197], [6.474, 7.752, -9.266], [3.266, 5.223, -7.597], [3.245, 3.252, -7.468], [0.035, 5.198, -7.482], [6.486, 3.223, -7.47], [3.244, 8.394, -7.498], [3.244, 10.371, -7.376], [6.472, 8.441, -7.415], [6.476, 10.414, -7.364], [4.865, 5.82, -6.582], [1.671, 5.828, -6.579], [1.631, 0.621, -6.501], [4.85, 0.624, -6.493], [1.634, 2.605, -6.536], [4.859, 2.606, -6.54], [1.633, 7.806, -6.533], [4.846, 7.795, -6.526], [4.858, -0.009, -4.638], [4.856, 8.464, -4.669], [4.854, 5.228, -4.688], [4.859, 3.249, -4.672], [1.62, -0.007, -4.64], [1.621, 8.465, -4.672], [1.626, 5.231, -4.688], [1.619, 3.25, -4.672], [3.239, 7.846, -3.74], [3.239, 5.866, -3.74], [3.239, 2.62, -3.74], [3.239, 0.64, -3.74], [6.478, 7.846, -3.74], [6.478, 5.866, -3.74], [6.478, 2.62, -3.74], [6.478, 0.64, -3.74], [6.478, 0.008, -1.87], [6.478, 8.479, -1.87], [6.478, 5.233, -1.87], [6.478, 3.253, -1.87], [3.239, 0.008, -1.87], [3.239, 8.479, -1.87], [3.239, 5.233, -1.87], [3.239, 3.253, -1.87], [4.858, 7.846, -0.935], [4.858, 5.866, -0.935], [4.858, 2.62, -0.935], [4.858, 0.64, -0.935], [1.619, 7.846, -0.935], [1.619, 5.866, -0.935], [1.619, 2.62, -0.935], [1.619, 0.64, -0.935], [1.619, 0.008, 0.935], [1.619, 8.479, 0.935], [1.619, 5.233, 0.935], [1.619, 3.253, 0.935], [4.858, 0.008, 0.935], [4.858, 8.479, 0.935], [4.858, 5.233, 0.935], [4.858, 3.253, 0.935], [6.478, 7.846, 1.87], [6.478, 5.866, 1.87], [6.478, 2.62, 1.87], [6.478, 0.64, 1.87], [3.239, 7.846, 1.87], [3.239, 5.866, 1.87], [3.239, 2.62, 1.87], [3.239, 0.64, 1.87], [3.239, 0.008, 3.74], [3.239, 8.479, 3.74], [3.239, 5.233, 3.74], [3.239, 3.253, 3.74], [6.478, 0.008, 3.74], [6.478, 8.479, 3.74], [6.478, 5.233, 3.74], [6.478, 3.253, 3.74], [1.62, 7.803, 4.599], [1.622, 5.831, 4.697], [1.612, 2.641, 4.711], [1.625, 0.659, 4.668], [4.859, 7.803, 4.599], [4.861, 5.831, 4.697], [4.85, 2.641, 4.711], [4.863, 0.659, 4.668], [1.652, 8.542, 6.416], [4.891, 8.542, 6.416], [4.871, 5.153, 6.583], [1.632, 5.153, 6.584], [4.898, 0.071, 6.544], [1.66, 0.071, 6.544], [1.489, 3.184, 6.625], [4.728, 3.184, 6.625], [3.264, 7.853, 7.196], [0.025, 7.853, 7.196], [0.016, 5.884, 7.429], [3.255, 5.884, 7.429], [0.045, 0.584, 7.545], [3.284, 0.585, 7.545], [6.356, 2.586, 7.662], [3.118, 2.587, 7.663], [0.216, 8.205, 9.14], [3.456, 8.206, 9.14], [0.225, 10.225, 9.353], [3.458, 10.226, 9.354], [5.341, 2.878, 9.404], [2.104, 2.884, 9.404], [3.469, 6.117, 9.386], [0.226, 6.117, 9.386], [1.839, 8.184, 10.672], [5.078, 8.189, 10.672], [1.897, 4.367, 10.779], [5.136, 4.359, 10.772], [5.13, 1.433, 10.864], [1.89, 1.443, 10.859], [3.493, 6.375, 12.242], [0.254, 6.377, 12.242], [0.249, 9.936, 12.271], [3.487, 9.937, 12.272], [3.532, 2.933, 12.505], [0.293, 2.934, 12.506], [1.878, 8.15, 13.786], [5.118, 8.149, 13.788], [5.139, 4.706, 13.902], [1.901, 4.706, 13.902], [1.899, 1.147, 13.932], [5.138, 1.148, 13.933], [3.507, 6.461, 15.386], [3.513, 2.934, 15.471], [3.508, 9.833, 15.398], [0.27, 6.462, 15.387], [0.275, 2.935, 15.469], [0.269, 9.831, 15.399], [5.131, 4.694, 17.004], [5.131, 1.162, 17.0], [5.126, 8.146, 17.011], [1.89, 4.691, 17.006], [1.891, 1.162, 17.001], [1.891, 8.147, 17.011], [3.51, 6.415, 18.535], [3.51, 2.926, 18.53], [3.511, 9.889, 18.533], [0.272, 6.418, 18.536], [0.269, 2.926, 18.526], [0.271, 9.885, 18.534], [1.89, 8.152, 20.078], [1.888, 4.676, 20.082], [1.888, 1.18, 20.074], [5.128, 8.147, 20.083], [5.127, 4.674, 20.08], [5.127, 1.177, 20.071], [3.506, 6.416, 21.624], [3.505, 2.943, 21.636], [3.508, 9.867, 21.625], [0.268, 6.41, 21.621], [0.268, 2.942, 21.631], [0.274, 9.877, 21.623], [1.881, 8.121, 23.156], [1.89, 4.717, 23.176], [1.896, 1.167, 23.14], [5.134, 8.127, 23.164], [5.127, 4.718, 23.174], [5.124, 1.158, 23.134], [3.507, 6.464, 24.818], [3.524, 2.939, 24.691], [3.493, 9.826, 24.724], [0.276, 6.456, 24.837], [0.264, 2.935, 24.644], [0.275, 9.838, 24.727]]}}], "notes_on_the_results": {"notes": ["at electron barriers under 0.37 eV the Fermi level is inside r²SCAN's own conduction band, whose electrons may hold the barrier up", "the search could add or remove atoms at the chemical potentials given, as if from a reservoir, and the interface energy includes what that gained; had the two crystals been their only source, with pure elements left over, the same cells would give 1.43 J/m², or less if those elements reacted in turn"]}, "run_times": ["structure search with the learned potential PET-MAD (208 atoms): 1,136 s on 16 vCPUs (AMD EPYC).", "r²SCAN relaxation in our DFT code (208 atoms): 558 s on 16 vCPUs (AMD EPYC).", "r²SCAN single point in our DFT code (208 atoms): 567 s on 60 vCPUs (AMD EPYC)."]}